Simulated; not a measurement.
{"formula": "Ru2HfSi", "space_group": "Fm-3m", "property": "point defect", "of": {"defect": "P on Si's site"}, "method": {"name": "r²SCAN supercell at one k-point, searched from several starting structures in PBEsol, corrected for its size, and set against HSE06's band edges", "program": "VASP 6.6.1, with our DFT code for the band edges and the permittivity, and pydefect 0.10.1 for the correction"}, "notes": ["Only the nearest neighbours are listed, so longer bonds may be left out.", "The remaining notes are on the crystal's structure and ground state.", "In an intermetallic compound, boride, carbide or silicide of a transition metal, the gap in r²SCAN can be too wide as well as too narrow."], "caution": "Some of these results are doubtful; see the notes after them.", "values": {"host_band_gap_eV": 0.84, "stable_charges": [1, 0], "transition_levels": [{"charges": "+1/0", "above_valence_band_eV": 0.84, "below_conduction_band_eV": 0.0, "kind": "shallow donor"}], "formation_energy_with_fermi_level_at_valence_band_top_eV": {"+1": 1.3, "0": 2.13}, "formation_energy_with_fermi_level_in_mid_gap_eV": 1.72, "growth_for_these_energies": {"favours_the_defect": "most", "chemical_potentials_from_elements_at_0_K_eV": {"P": -1.75, "Si": -1.62}, "in_equilibrium_with": ["solid HfRu from the Materials Project", "solid Hf₂Ru₁₂P₇ from Alexandria", "solid HfRuP (structure by analogy)"]}}, "structure": {"cell": {"a": 6.146}, "sites": [["Ru", "8c", 0.25, 0.25, 0.25], ["Hf", "4a", 0, 0, 0], ["Si", "4b", 0.5, 0.5, 0.5]], "relaxed_in": "r²SCAN", "starting_structure": "a calculated one from the Open Quantum Materials Database"}, "ground_state": {"method": "r²SCAN", "program": "our DFT code", "energy_above_hull_meV_per_atom": 0, "magnetic_order": "none"}, "notes_on_the_results": {"notes": ["Charges from +1 to −1 were calculated, in a supercell of 52 atoms whose images lie 9.7 Å apart. There, at one mean-value k-point, away from Γ, VASP relaxed ten defect structures with PBEsol, and then, with r²SCAN, the best at each charge that the defect held. A relaxation stops, often at its first step in the second functional, once it is predicted to gain under 4 meV more in the first or 8 meV in the second, and that gain is counted. One that runs out of steps may have up to 50 meV left. The size correction (after Kumagai and Oba) uses a static permittivity of 54. Across a direct gap of only 0.43 eV that permittivity may be too large, and so the correction too small.", "Aligned by the mean electrostatic potential, HSE06's valence-band top lies 0.17 eV below r²SCAN's, and its conduction-band bottom 0.32 eV above r²SCAN's, whose gap is 0.35 eV with the supercell's settings. These values leave out spin–orbit coupling, which narrows the ground state's gap by 0.04 eV. Unless it is said below, a deep level stays put while those edges move, so its depth changes by that edge's shift.", "The level (+1/0) is shallow: no deeper state of its electron was found by a search that began in PBEsol, and a hydrogen-like model with a calculated band mass of 0.6 free-electron masses binds it by under 0.01 eV.", "At a charge of +1, it has 8 Ru at 2.65 Å and 6 Hf at 3.08 Å, where Si had 8 Ru at 2.66 Å and 6 Hf at 3.07 Å.", "This method can miss carriers that trap themselves on low-spin Co in its oxides, so it may miss one on Ru here, and a shallow level may in truth be deep. At a charge of −1 the extra electrons spread widely from each of the search's usual starting structures that settled in PBEsol, whose conduction band lies too low. So four distorted starting structures were relaxed again at a k-point where that band lies 0.29 eV higher. None gave a settled structure with those electrons localised in the gap. A DX centre isn't ruled out."], "on_the_method": {"known_error": "Twenty donors' levels were 0.15 eV from measured ones on average, but the seven deeper than 0.1 eV were 0.4 off and the worst 1.4; formation energies were 0.5 eV off for Schottky and Frenkel pairs, nearly all in halides, and a like calculation of neutral oxygen vacancies was 0.8 eV off."}}, "run_times": {"this_property": ["Our DFT code, r²SCAN single point (4 atoms, 6×6×6 k-mesh): 5 s on 4 vCPUs (Intel Xeon).", "Our DFT code, HSE06 single point (4 atoms, 6×6×6 k-mesh): 8 s on 16 vCPUs (Intel Xeon).", "Our DFT code, r²SCAN single point with band energies (4 atoms, 7×7×7 k-mesh, bands at 4 k-points): 5 s on 4 vCPUs (Intel Xeon).", "Our DFT code, r²SCAN DFPT Γ-point phonons, permittivity and Born charges with their ground state (4 atoms, 9×9×9 k-mesh, 14×14×14 k-mesh for the density and further k-points of its own for the field's response): 35 s on 4 vCPUs (AMD EPYC).", "pydefect, finite-size charge corrections, 9 runs: 2 to 3 s each on 4 vCPUs (AMD EPYC), summing to 21 s.", "Its runs, timed or not, include those on the perfect crystal, and any on an element, but not those behind its hull of competing phases."]}}